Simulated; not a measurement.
{"formula": "MgAl2Se4", "space_group": "R-3m", "property": "point defect", "of": {"defect": "interstitial Se"}, "method": {"name": "r²SCAN+rVV10 supercell at one k-point, searched from several starting structures in PBEsol, corrected for its size, and set against HSE06's band edges", "program": "VASP 6.6.1, with our DFT code for the band edges and the permittivity, and pydefect 0.10.1 for the correction", "known_error": "This sort of defect wasn't checked systematically, but donors' levels deeper than 0.1 eV were 0.4 eV from measured ones on average, and anion vacancies' 0.6 eV, and localised holes were up to 0.8 eV too deep; formation energies were 0.5 eV off for Schottky and Frenkel pairs, nearly all in halides, and a like calculation of neutral oxygen vacancies was 0.8 eV off."}, "notes": ["Charges from 0 to −2 were calculated, in a supercell of 49 atoms whose images lie 10.3 Å apart. There, at one mean-value k-point, away from Γ, VASP relaxed nine defect structures with PBEsol, and then, with r²SCAN+rVV10, the best at each charge that the defect held. A relaxation stops, often at its first step in the second functional, once it is predicted to gain under 4 meV more in the first or 8 meV in the second, and that gain is counted. One that runs out of steps may have up to 50 meV left. The size correction (after Kumagai and Oba) uses a static permittivity of 6.4 to 9.0 by axis.", "The remaining notes are on the crystal's structure and ground state.", "The gap in r²SCAN+rVV10 is typically 20 to 30% too narrow, by our tests."], "caution": "Some of these results are doubtful; see the notes after them.", "structure": {"cell": {"a": 3.875, "c": 38.693}, "sites": [["Mg", "3a", 0, 0, 0], ["Al", "6c", 0, 0, 0.2372], ["Se", "6c", 0, 0, 0.1234], ["Se", "6c", 0, 0, 0.2962]], "relaxed_in": "r²SCAN+rVV10", "starting_structure": "a calculated one from the Materials Project"}, "values": {"host_band_gap_eV": 2.08, "stable_charges": [0, -1, -2], "further_charges_may_be_stable": true, "transition_levels": [{"charges": "0/-1", "above_valence_band_eV": 1.52, "below_conduction_band_eV": 0.56}, {"charges": "-1/-2", "above_valence_band_eV": 1.54, "below_conduction_band_eV": 0.54, "kind": "hole localised at the defect"}], "formation_energy_with_fermi_level_at_valence_band_top_eV": {"0": 1.68, "-1": 3.21, "-2": 4.75}, "formation_energy_with_fermi_level_in_mid_gap_eV": 1.68, "growth_for_these_energies": {"favours_the_defect": "most", "chemical_potentials_from_elements_at_0_K_eV": {"Se": -0.07}, "in_equilibrium_with": ["solid MgSe from the Materials Project", "solid MgSe₂ from the Materials Project"]}, "opposite_growth": {"chemical_potentials_from_elements_at_0_K_eV": {"Se": -1.66}, "in_equilibrium_with": ["elemental Al", "solid Al₂Se₃ (structure by analogy)"], "adds_to_formation_energy_eV": 1.59}, "unpaired_electrons": {"0": 0, "-1": 1, "-2": 0}, "capture_of_a_carrier": {"charge_before": -1, "captures": "electron", "zero_phonon_line_eV": 0.54, "relaxation_energy_eV": 0.91, "mean_phonon_energy_meV": 26, "huang_rhys_factor": null, "classical_barrier_to_nonradiative_capture_eV": 0.04, "emission_peak_if_radiative_eV": null, "emission_width_at_300_K_eV": null}}, "ground_state": {"method": "r²SCAN+rVV10", "program": "our DFT code", "energy_above_hull_meV_per_atom": 23, "magnetic_order": "none"}, "notes_on_the_results": {"notes": ["Aligned by the mean electrostatic potential, HSE06's valence-band top lies 0.32 eV below r²SCAN+rVV10's, and its conduction-band bottom 0.03 eV above r²SCAN+rVV10's, whose gap is 1.73 eV with the supercell's settings. Unless it is said below, a deep level stays put while those edges move, so its depth changes by that edge's shift.", "At the level (−1/−2) the hole is localised on a pair of Se that were 2.93 Å apart. Its energy is taken from the orbital that it empties, in the distorted cell with that orbital filled, since r²SCAN would spread it out, and moves with the valence-band top from r²SCAN to HSE06.", "At a charge of −2, it has 3 Al at 2.44 to 2.47 Å and 3 Se at 2.93 Å. At a charge of 0, it has 1 Se at 2.34 Å and 2 Al at 2.36 to 2.59 Å, and one Se atom has moved 1.3 Å away from it. At a charge of −1 the defect has the localised hole. It is shared by two Se, which close from 2.93 to 2.77 Å and hold 42% and 24% of its orbital.", "These energies put the crystal 3 meV per atom above its competing phases of other formulas, which is within the functional's error, so it is taken as level with them, which narrows the chemical potentials' range or fixes them. From its element at 0 K, whatever else that would form, it costs 0.07 eV less.", "At a charge of −1 the defect can capture an electron from the conduction-band bottom, which frees 0.54 eV. The atoms then move, by 12.2 amu^½ Å in mass-weighted distance, and give 0.91 eV to phonons, which is more than that, so it gives off no light. Of that relaxation, 0.23 eV is the correction for the cell's size, mostly for the ions' polarisation beyond it. The motion and its forces are only those within the cell. By the forces that set off that motion, the phonons' mean energy is 26 meV, and so the Huang–Rhys factor is 35. The two states' parabolas cross 0.04 eV up, which is the classical barrier to capture without light. Any error in HSE06's gap passes into these energies. Stiff modes rule the phonons' mean energy, and far softer ones the atoms' motion, so that Huang–Rhys factor can't be trusted. In our tests in GaN, this method's emission peaks were 0.15 to 0.9 eV too low.", "No run was made at a positive charge, since the search stops where PBEsol shows no level of the defect's own for more holes, so such a state isn't ruled out.", "The charge −1 is stable by only 0.01 eV, which is within this method's error, so it may not be stable at all. Only its likeliest places were calculated, so a lower one may have been missed. Only the nearest neighbours are listed, so longer bonds may be left out.", "The remaining notes are on the crystal's structure and ground state.", "The crystal lies 23 meV per atom above another structure of this formula, one built by analogy with a form of ZnAl₂Se₄, in space group I-4."]}, "run_times": {"this_property": ["Our DFT code, r²SCAN single point, 2 runs (7 atoms): 10 s (256 k-points) and 11 s (64 k-points) on 4 vCPUs.", "Our DFT code, r²SCAN single point with band energies, 3 runs (7 atoms): from 6 s (128 k-points, bands at 4 k-points) to 9 s (64 k-points, bands at 59 k-points) on 4 vCPUs, summing to 23 s.", "Our DFT code, HSE06 single point with band energies (7 atoms, 64 k-points, bands at 2 k-points): 21 s on 16 vCPUs (AMD EPYC).", "Our DFT code, r²SCAN DFPT Γ-point phonons, permittivity and Born charges with their ground state (7 atoms, 98 k-points, 392-point k-mesh for the density and further k-points of its own for the field's response): 3.4 min on 4 vCPUs (Intel Xeon Platinum 8259CL).", "pydefect, finite-size charge corrections, 14 runs: 2 to 4 s each on 4 vCPUs (Intel Xeon), summing to 39 s.", "Its runs, timed or not, include those on the perfect crystal, and any on an element, but not those behind its hull of competing phases."]}}